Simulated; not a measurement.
{"formula": "SrCa2PbS4", "space_group": "Imma", "property": "refractive index and optical absorption", "method": {"name": "r²SCAN with spin–orbit coupling, by independent particles, with the shift that would give HSE06's gap without the coupling, and without excitons, local fields or phonons", "program": "dft", "known_error": "In our tests it missed 15 measured gaps of compounds of Tl, Pb or Bi by 0.4 eV on average, mostly too low, and eight refractive indices were 4% too high."}, "notes": ["Each transition is smeared by 0.1 eV, which limits how well an onset is placed.", "The remaining notes are on the crystal's structure and ground state.", "The gap in r²SCAN+rVV10 is typically 20 to 30% too narrow, by our tests.", "With spin–orbit coupling a gap in r²SCAN+rVV10 is usually too narrow, so it needn't be nearer the real one than the gap without."], "structure": {"cell": {"a": 8.236, "b": 8.27, "c": 11.67}, "sites": [["Sr", "4a", 0, 0, 0], ["Ca", "4b", 0, 0, 0.5], ["Ca", "4c", 0.25, 0.25, 0.25], ["Pb", "4d", 0.25, 0.25, 0.75], ["S", "8h", 0, 0.0108, 0.2548], ["S", "8i", 0.2407, 0.25, 0.4948]], "relaxed_in": "r²SCAN+rVV10", "starting_structure": "a calculated one from the Alexandria database"}, "values": {"refractive_index_at_long_wavelengths": 2.42, "electronic_permittivity": 5.87, "refractive_index_at_589_nm": 2.6, "refractive_index_at_589_nm_by_polarisation": {"along a": 2.6, "along b": 2.61, "along c": 2.59}, "birefringence_at_long_wavelengths": 0.012, "birefringence_at_589_nm": 0.021, "abbe_number": 9.9, "onset_of_direct_absorption_at_1_per_μm_eV": 2.89, "onset_above_band_gap_eV": 0.03, "onset_of_direct_absorption_at_10_per_μm_eV": 3.42, "direct_absorption_at_589_nm_per_μm": 0, "efficiency_of_an_ideal_solar_cell_0.5_μm_thick_by_direct_absorption_percent": 5.7}, "ground_state": {"method": "r²SCAN+rVV10", "program": "dft", "energy_above_hull_meV_per_atom": 21, "magnetic_order": "none"}, "notes_on_the_results": {"notes": ["Every transition is moved up by 0.33 eV, which without the coupling would make the least direct gap 3.28 eV, as in HSE06. The coupling narrows r²SCAN's least direct gap by 0.41 eV, to 2.53 eV, which the shift makes 2.86 eV. The band gap is taken as 2.86 eV too, since the change in r²SCAN's would leave the one in HSE06 at 3.01 eV, above that direct gap.", "Some polarisation reaches 1 per μm at 2.87 eV, and at 3.06 eV all of them do, a spread of 0.19 eV. By axis, it is first reached at 2.88 eV along a, 2.87 eV along b and 3.06 eV along c.", "Up to 10 eV, the mean ε₂, smoothed by 0.1 eV, has a peak of 10 at 5.6 eV.", "Sunlight (AM1.5G) offers 2.7 mA/cm² above the band gap of 2.86 eV, of which a film 500 nm thick on a mirror, with no reflection at its front, absorbs 2.4. With only the radiative loss of a perfect absorber with that gap, a film's efficiency would be 5.7%.", "Without the coupling, by the same functional and shift, absorption would reach 1 per μm at 3.40 eV, which is 0.21 eV above its band gap of 3.19 eV; the spread between polarisations would be 0.35 eV; the index at 589 nm would be 2.53; the Abbe number would be 13.2; a film's efficiency would be 1.7%."]}, "run_times": {"this_property": ["r²SCAN single point, 2 runs (16 atoms): 13 s (3×3×3 k-mesh) and 33 s (5×5×5 k-mesh) on 4 vCPUs (Intel Xeon).", "r²SCAN single point with band energies, 2 runs (16 atoms, 3×3×3 k-mesh): 10 s (bands at 31 k-points) and 13 s (bands at 55 k-points) on 16 vCPUs (Intel Xeon).", "r²SCAN single point with band energies (16 atoms, 3×3×3 k-mesh, bands at 11 k-points): 19 s on 4 vCPUs (Intel Xeon).", "HSE06 single point with band energies (16 atoms, 3×3×3 k-mesh, bands at 6 k-points): 43 s on 16 vCPUs (Intel Xeon).", "r²SCAN+SOC single point with band energies (16 atoms, 3×3×3 k-mesh, with a search for the band edges over many further k-points): 17 s on 16 vCPUs (Intel Xeon).", "r²SCAN+SOC single point with independent-particle optics (16 atoms, 48 k-points, 1,296-point k-mesh for the optics, 342 bands): 13 min on 16 vCPUs (Intel Xeon).", "r²SCAN single point with independent-particle optics (16 atoms, 48 k-points, 1,296-point k-mesh for the optics, 171 bands): 70 s on 16 vCPUs (Intel Xeon).", "r²SCAN single point with independent-particle optics (16 atoms, 48 k-points, 171 bands, k·p interpolation between the k-points): 3.1 min on 4 vCPUs (Intel Xeon).", "Together these used 4.3 vCPU-hours."]}}